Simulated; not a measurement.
{"formula": "Sr3Al2N4", "space_group": "Pnna", "property": "dielectric response", "method": {"name": "r²SCAN perturbation theory, at 0 K", "program": "dft", "known_error": "In our tests against measurements, in r²SCAN, electronic permittivities of main-group and closed-shell compounds were typically 4% too high (65 crystals), and static ones from 20 to 40 were 16% off (20, mostly measured at room temperature)."}, "notes": ["The indices and the reflectance, at normal incidence, hold well below the gap and above the vibrations, and the polarisability is by Clausius and Mossotti's relation. A single permittivity is a mean over directions, and the single index and the reflectance follow from the mean electronic permittivity. The principal indices are listed lowest first, and the birefringence is their spread.", "Tensors have x along a and y in the plane of a and b, and a Born tensor is that of the atom at its site's listed position, with a row for each direction of the field. An element's sites are numbered in the structure's order.", "The listed frequencies are harmonic, at Γ and transverse, with each degenerate set given once. Stability away from Γ wasn't calculated.", "The remaining notes are on the crystal's structure and ground state.", "The gap in r²SCAN is typically 20 to 30% too narrow, by our tests."], "caution": "The crystal's structure or ground state is in some doubt; see the notes after the results.", "values": {"static_permittivity": 20.2, "electronic_permittivity": 5.02, "ionic_permittivity": 15.2, "refractive_index": 2.24, "principal_refractive_indices": [2.234, 2.235, 2.255], "birefringence": 0.021, "reflectance_below_the_gap": 0.147, "electronic_polarisability_Å3_per_formula_unit": 19.3, "static_permittivity_tensor": [[15.8, 0, 0], [0, 28.9, 0], [0, 0, 15.9]], "electronic_permittivity_tensor": [[4.99, 0, 0], [0, 5.09, 0], [0, 0, 4.99]], "born_charges_e": [{"site": "Sr1", "mean": 2.45, "tensor": [[2.68, 0.01, 0], [-0.08, 2.11, 0], [0, 0, 2.56]]}, {"site": "Sr2", "mean": 2.39, "tensor": [[2.39, -0.14, 0.18], [-0.21, 2.38, 0.11], [0.16, 0.13, 2.41]]}, {"site": "Al1", "mean": 2.02, "tensor": [[1.82, -0.06, 0], [-0.17, 2.68, 0], [0, 0, 1.56]]}, {"site": "Al2", "mean": 2.07, "tensor": [[1.71, 0, 0], [0, 2.81, 0.08], [0, 0.14, 1.7]]}, {"site": "N1", "mean": -2.83, "tensor": [[-2.85, -0.16, -0.45], [0.01, -2.99, 0.03], [-0.43, 0.07, -2.64]]}, {"site": "N2", "mean": -2.83, "tensor": [[-2.64, 0.15, -0.39], [0.07, -3.19, 0.03], [-0.36, -0.04, -2.67]]}], "infrared_active_frequencies_cm-1": [46, 68, 74, 101, 107, 108, 120, 130, 132, 150, 166, 193, 195, 214, 214, 220, 272, 298, 318, 343, 352, 368, 379, 421, 428, 432, 503, 508, 521, 545, 572, 581, 600, 636, 636, 645, 692, 694, 728], "permittivity_that_each_adds": [4.31, 0.0, 0.49, 0.58, 0.64, 0.52, 0.54, 0.09, 1.09, 0.1, 0.01, 0.03, 2.38, 1.74, 0.02, 0.17, 0.0, 0.04, 0.01, 0.06, 0.05, 0.0, 0.02, 0.02, 0.02, 0.0, 0.17, 0.08, 0.1, 0.71, 0.1, 0.32, 0.43, 0.1, 0.03, 0.07, 0.02, 0.08, 0.01], "other_optical_frequencies_cm-1": [40, 67, 83, 93, 94, 99, 103, 107, 109, 125, 126, 127, 145, 146, 152, 154, 160, 165, 165, 167, 174, 176, 184, 211, 211, 216, 219, 223, 250, 292, 297, 297, 312, 316, 335, 345, 348, 373, 380, 397, 406, 406, 428, 433, 435, 505, 517, 523, 526, 526, 539, 569, 574, 596, 604, 607, 611, 621, 640, 640, 677, 683, 684, 685, 692, 729], "highest_polar_longitudinal_frequency_cm-1": 758}, "structure": {"cell": {"a": 5.908, "b": 9.981, "c": 9.565}, "sites": [["Sr", "4c", 0.25, 0, 0.0949], ["Sr", "8e", 0.1167, 0.1551, 0.4151], ["Al", "4c", 0.25, 0, 0.77], ["Al", "4d", 0.6697, 0.25, 0.25], ["N", "8e", 0.0205, 0.0973, 0.6703], ["N", "8e", 0.132, 0.646, 0.6283]], "relaxed_in": "r²SCAN", "starting_structure": "a calculated one from the Materials Project"}, "ground_state": {"method": "r²SCAN", "program": "dft", "energy_above_hull_meV_per_atom": 0, "magnetic_order": "none"}, "notes_on_the_results": {"notes": ["Of the 15.2 that the ions add to the mean permittivity, 4.31 comes from the vibration at 46 cm⁻¹ (kinetic energy 65% Sr, 22% N and 13% Al), 2.38 from that at 195 cm⁻¹ (45% N, 32% Sr and 23% Al) and 1.74 from that at 214 cm⁻¹ (39% N, 36% Sr and 26% Al). The polar vibrations' mean frequency, weighted by what each adds and taken over inverse squares, is 78 cm⁻¹.", "The lowest optical vibration's kinetic energy is 88% Sr, and the highest one's 69% N and 31% Al.", "The structure's symmetry forbids piezoelectricity.", "The remaining notes are on the crystal's structure and ground state.", "Learned potentials relaxed some other structures of this formula and put them higher, and DFT didn't calculate them, so one may still be lower."]}, "run_times": {"this_property": ["r²SCAN DFPT Γ-point phonons, permittivity and Born charges with their ground state (36 atoms, 24 k-points, further k-points of its own for the field's response): 2.9 min on 16 vCPUs (AMD EPYC).", "r²SCAN DFPT Γ-point phonons with their ground state (36 atoms, 120 k-points): 5.6 min on 16 vCPUs (AMD EPYC).", "Together these used 2.3 vCPU-hours."]}}